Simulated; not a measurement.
{"formula": "Rb2Cu2CrS4", "space_group": "P4_2/mcm", "property": "electric field gradients and quadrupole couplings", "method": {"name": "r²SCAN", "program": "dft", "known_error": "In our tests on 74 crystals, none a known magnet or with a U, 83 quadrupole couplings lay typically 10% from the measured ones, but small ones can be far off, and in four salts with nearly degenerate d orbitals Fe's Mössbauer splittings were mostly 1.6 to 3 times too large."}, "notes": ["The gradients are for atoms at rest. Vzz is the tensor's principal value of largest size. A coupling is the size of eQVzz/h, for the isotope's tabulated quadrupole moment Q (Stone, IAEA, INDC(NDS)-0833, 2021).", "The gradients are those of the magnetic state, whose order, uneven filling of the orbitals or slight distortion can give a site a gradient or an asymmetry that the structure's symmetry forbids. Where it makes a site's atoms differ, the largest is given. An NQR line leaves out the hyperfine field of that order, which would split it.", "The remaining notes are on the crystal's structure and ground state.", "r²SCAN can choose the wrong magnetic order, or give one to a crystal that really has none."], "caution": "The crystal's structure or ground state is in some doubt; see the notes after the results.", "values": {"sites": {"Rb": {"Vzz_1e21_V_per_m2": -2.42, "asymmetry": 0.15, "isotope": "87Rb", "quadrupole_coupling_size_MHz": 7.81, "highest_NQR_line_MHz": 3.92}, "Cu": {"Vzz_1e21_V_per_m2": 1.91, "asymmetry": 0.25, "Vzz_axis": "along c", "isotope": "63Cu", "quadrupole_coupling_size_MHz": 10.2, "highest_NQR_line_MHz": 5.14}, "Cr": {"Vzz_1e21_V_per_m2": 0.79, "asymmetry": 0.0, "isotope": "53Cr", "quadrupole_coupling_size_MHz": 2.85, "highest_NQR_line_MHz": 1.43}, "S": {"Vzz_1e21_V_per_m2": -4.78, "asymmetry": 0.2, "isotope": "33S", "quadrupole_coupling_size_MHz": 8.02, "highest_NQR_line_MHz": 4.04}}}, "structure": {"cell": {"a": 5.615, "c": 13.009}, "sites": [["Rb", "4i", 0.2619, 0.2619, 0], ["Cu", "4e", 0, 0.5, 0.25], ["Cr", "2b", 0, 0, 0.25], ["S", "8o", 0.232, 0.232, 0.3435]], "relaxed_in": "r²SCAN", "starting_structure": "a guess, made by putting other elements into another crystal's structure, and relaxing or resizing it with learned potentials"}, "ground_state": {"method": "r²SCAN", "program": "dft", "energy_above_hull_meV_per_atom": 0, "magnetic_order": "ferromagnetic", "kind_of_order_is_decided_in_this_method": false}, "notes_on_the_results": {"notes": ["By Löwdin's projections, Cu's d orbitals hold 9.75 electrons, and dxy + dx²−y² − (dxz + dyz)/2 − dz² is −0.02, with z along the axis of Vzz. These counts move charge from anions to cations, so they compare only between sites with like neighbours, and to about 0.03 electron. A positive imbalance makes Vzz more positive, but uneven p orbitals, which aren't counted, often outweigh it.", "The remaining notes are on the crystal's structure and ground state.", "The magnetic order is undecided, since the lowest states are too close to rank with confidence.", "The gap depends on the order: in r²SCAN and on the same k-points, another state, with opposed spins and no net moment, has a gap that is 0.18 eV wider.", "Calculated moments can open a gap as narrow as this crystal's in one that is really a metal, as r²SCAN's do in TaSe₂, though a real gap may also be wider."]}, "run_times": {"this_property": ["r²SCAN single point with electric field gradients (18 atoms, 100 k-points, spin-polarised): 19 s on 16 vCPUs (AMD EPYC).", "r²SCAN single point (18 atoms, 100 k-points, spin-polarised): 19 s on 16 vCPUs (AMD EPYC).", "Together these used 10 vCPU-minutes."]}}